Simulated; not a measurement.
{"formula": "ScTi2Al5", "space_group": "I4/mmm", "property": "Bader charges", "method": {"name": "r²SCAN, with Bader's analysis of the density", "program": "our DFT code", "known_error": "In our tests on over 100 crystals, our DFT code's and VASP's mean charges of an element differed by 0.01 e in the median, and by about 0.3 e at most, in perchlorates, where our DFT code's match a calculation with all the electrons."}, "notes": ["Sites are numbered by element in the order of the structure's list, and are given only where an element's atoms differ by 0.05 e or more.", "A Bader charge is not an oxidation state: in a salt it's usually smaller, and in an alloy it also counts how the atoms share the space.", "Our own script averages the atoms' charges, and gives any maximum of the density on a bond between two like atoms of a non-metal or metalloid to those atoms.", "Electrons between the atoms, as in an electride, count as an atom's unless the density has a maximum there."], "values": {"mean_charges_e": {"Sc": 1.27, "Ti": 0.79, "Al": -0.57}, "charges_of_unlike_sites_e": {"Al1": -0.52, "Al2": -0.58}, "mean_basin_volumes_Å3": {"Sc": 11.5, "Ti": 12.9, "Al": 19.1}}, "structure": {"cell": {"a": 4.003, "c": 16.61}, "sites": [["Sc", "2a", 0, 0, 0], ["Ti", "4e", 0, 0, 0.2429], ["Al", "2b", 0, 0, 0.5], ["Al", "8g", 0, 0.5, 0.1289]], "relaxed_in": "r²SCAN", "starting_structure": "a calculated one from the Alexandria database"}, "ground_state": {"method": "r²SCAN", "program": "our DFT code", "energy_above_hull_meV_per_atom": 22, "magnetic_order": "none"}, "run_times": {"this_property": ["Our DFT code, r²SCAN single point with Bader charges (8 atoms, 675 k-points, spin-polarised): 86 s on 4 vCPUs (AMD EPYC)."]}}